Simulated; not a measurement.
{"formula": "ScZr3N4", "space_group": "Pm-3m", "property": "relaxed structure and formation energy", "method": {"name": "r²SCAN", "program": "dft", "known_error": "On compounds other than oxides and halides in our tests, it missed measured formation enthalpies by 0.06 eV per atom and volumes by 1.6% on average. Its competing phases and elements may have used any of our builds. Put on one zero, their energies agreed within 0.13 meV per atom in nine of ten, but about one magnetic run in fifty ended in another state."}, "notes": ["A learned potential took the relaxation's first steps, and DFT finished it. No distortion of lower symmetry was looked for, except any that an order of spins or orbitals brings, so the crystal may be unstable against one.", "The hull is built from a list of measured and predicted phases of these elements, in the same method. Most of those were relaxed by a learned potential and then loosely by DFT, which in a few left the potential's cell as it was.", "In our tests the cohesive energies of 22 transition metals missed by 0.4 eV per atom on average, and a compound carries its elements' errors in proportion.", "The states at the Fermi level are averaged over about 0.1 eV.", "A label such as N1 counts that element's sites, in the structure's order.", "The formation energy is relative to hcp Sc (ferromagnetic in r²SCAN, unlike the real metal; the moments lower that metal by about 40 meV per Sc atom), ω-Zr (lower in r²SCAN than its usual form) and N₂ molecules.", "Our list of phases has no other structure of this formula, so none was compared."], "values": {"formation_energy_eV_per_atom": -2.024, "energy_above_hull_meV_per_atom": 5, "cohesive_energy_eV_per_atom": 7.06, "band_gap_eV": 0.0, "states_at_fermi_level_per_eV_per_atom": 0.28, "unenhanced_sommerfeld_coefficient_mJ_per_K2_per_mol_of_atoms": 0.66, "density_g_per_cm3": 6.55, "volume_Å3_per_atom": 11.87, "magnetic_order": "none", "dimensions_of_bonding": 3, "is_polar": false, "nearest_neighbours_Å": {"Sc–N": 2.28, "Zr–N": 2.28}, "neighbours": {"Sc": "6 N at 2.28 Å and 12 Zr at 3.23 Å [ScN₆ octahedron]", "Zr": "6 N at 2.28 Å, 4 Sc at 3.23 Å and 8 Zr at 3.23 Å [ZrN₆ octahedron]", "N1": "6 Zr at 2.28 Å", "N2": "2 Sc at 2.28 Å and 4 Zr at 2.28 Å"}, "lowest_mixture_of_other_formulas": [{"formula": "ZrN", "space_group": "P6_3/mmc", "share_of_atoms": 0.5, "formation_energy_eV_per_atom": -1.953, "structure_is_from": "our own calculations"}, {"formula": "ScZrN2", "space_group": "P4/mmm", "share_of_atoms": 0.5, "formation_energy_eV_per_atom": -2.106, "structure_is_from": "OQMD"}], "energy_above_that_mixture_meV_per_atom": 5}, "structure": {"cell": {"a": 4.563}, "sites": [["Sc", "1a", 0, 0, 0], ["Zr", "3c", 0, 0.5, 0.5], ["N", "1b", 0.5, 0.5, 0.5], ["N", "3d", 0.5, 0, 0]], "relaxed_in": "r²SCAN", "before_relaxation": {"source": "a calculated one from the Alexandria database", "space_group": "Pm-3m", "cell": {"a": 4.591}, "sites": [["Sc", "1a", 0, 0, 0], ["Zr", "3c", 0, 0.5, 0.5], ["N", "1b", 0.5, 0.5, 0.5], ["N", "3d", 0.5, 0, 0]]}}, "notes_on_the_results": {"notes": ["Through its 6 N, Sc shares edges with 12 Zr, and corners with 6 Sc (Sc–N–Sc 180°). Through its 6 N, Zr shares edges with 4 Sc and 8 Zr, and corners with 6 Zr (Zr–N–Zr 180°).", "The ZrN in the mixture lies 16 meV per atom below a measured form, which is in space group Fm-3m (COD 1538058).", "The relaxed crystal is itself among the listed phases, one from Alexandria.", "No lower state came from starting with parallel spins."]}, "run_times": {"relaxation_and_ground_state": ["The learned potential PET-MAD, first guess at the structure, which DFT may not use (8 atoms): 10 s on 4 vCPUs (Intel Xeon).", "r²SCAN single point, 5 runs (8 atoms): from 5 s (5×5×5 k-mesh, spin-polarised) to 8 s (500 k-points, spin-polarised, light settings) on 4 vCPUs (AMD EPYC), summing to 31 s.", "r²SCAN relaxation (8 atoms, 500 k-points, 4 steps): 6 s on 4 vCPUs (AMD EPYC).", "r²SCAN single point with band energies (8 atoms, 500 k-points, bands at 91 k-points): 7 s on 4 vCPUs (AMD EPYC).", "Together these used 3.6 vCPU-minutes."]}}